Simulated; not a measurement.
{"material": "amorphous Dy₀.₈Al₀.₂O₁.₅ on monolayer MoS₂", "family": "amorphous insulators on monolayer channels", "design": {"channel": "MoS2", "host": "Dy", "guest": "Al", "share": 0.2, "nitrogen": 0}, "what": "one periodic stack of amorphous Dy₀.₈Al₀.₂O₁.₅ and monolayer MoS₂, with two interfaces", "formula": "Al9Dy35Mo12H8O70S24", "method": "A stack is periodic, with one perfect trigonal prismatic sheet of 12 formula units between the two faces of a film of the insulator. The film was melted and quenched alone by the learned potential PET-MAD, with every mass set to 25 u, and four hydrogens on each face, which extra anions balance (two H₂O in an oxide). Restraints kept it within 21 Å, the anions apart, and each hydrogen on an anion near its face. That potential, with D3's dispersion, laid the sheet on the film and set the stack's height. Then r²SCAN+rVV10 relaxed its atoms for up to about eight steps at Γ, and r²SCAN at one other k-point lined up the sheet and the film's middle by the potentials at their atoms. The insulator's edges are medians over 6 cells of the glass alone, which PET-MAD quenched and r²SCAN relaxed. They are from PBE0 with 1/ε∞ of exact exchange, in one snapshot of PET-MAD's zero-point and 300 K vibrations. The sheet is cut from the 2H crystal, as r²SCAN+rVV10 relaxes that. Its edges are the free sheet's in HSE06, each moved as spin–orbit coupling moves r²SCAN's. The code is our DFT code, but for the crystal, the spin–orbit shifts and the glass's ε∞, which are VASP's.", "check_against_measurements": {"summary": "This method failed its check, against 20 barriers for holes by photoemission on MoS₂ and WS₂ of one or more layers. A change of insulator was 1.31 eV off (root mean square), where 0.5 was allowed and predicting no change gives 1.28. The values were 1.0 eV off, and the worst, one each of TiO₂ and ZnO, 2.5 eV. Three changes of channel on silica were 0.95 eV off, against 0.57. Six conduction edges by internal photoemission were from 0.4 eV too low to 1.4 eV too high. These figures are from before hydrogen was tethered to the anions in the melt. The channel's gap, which the barrier for electrons subtracts, is unchecked, as are the density, the permittivity and the bonds.", "properties": {}}, "known_limit": "Where our DFT code holds a lanthanide's 4f shell in the core, it uses pslibrary's PAW files with an added f projector. That projector was set by agreement with VASP, so a repeat in VASP isn't wholly independent.", "caveats": ["The barriers rest on the dipoles of the film's faces, which the potential and the assumed amount of hydrogen set, and the standard errors leave that out. The potential feels no long-range field, and nothing keeps a film unpolarised. So a stack's barriers are for the film's middle, between faces whose own can differ by 2 eV. An insulator that is grown on a sheet may meet it quite differently, and its screening of the sheet's gap isn't included.", "A stack has a gap if r²SCAN gives it over 0.3 eV at its one k-point. The others are averaged in, and the mean is unsound if they are the majority.", "The learned potential treated Dy as Y. DFT has Dy with its 4f shell in the core, so the edges leave out any 4f levels.", "By our own rule, a cell is partly crystallised if its cations' strongest Bragg peak is over half a perfect crystal's. Glassy ones have 0.15 to 0.4 of it, and some lie between.", "The hybrid's gaps of these glasses can miss those of real films by about 2 eV either way. Silica's is 9.9 eV against a measured 8.9 (Afanas'ev and Stesmans, 2000).", "The quick quench leaves defects in some films, such as molecules of water, or silicon with under four anions."], "this_stack": {"electron_barrier_ev": 3.612, "hole_barrier_ev": 0.033, "r2scan_gap_at_one_k_point_ev": 1.16}, "mean_of_all_stacks": {"electron_barrier_ev": 3.401, "hole_barrier_ev": 0.244, "percent_with_a_gap": 100.0}, "partly_crystallised": false, "strongest_bragg_peak_of_the_cations": 0.482, "closest_pair_across_without_hydrogen": {"atoms": "S–O", "angstrom": 2.96}, "hydrogens_on_no_anion": 0, "oxygens_with_two_or_more_hydrogens": 0, "quench_ps": 15.0, "structure_from_learned_potential": {"lattice_angstrom": [[11.0, 0.0, 0.0], [-5.5, 9.526, 0.0], [0.0, 0.0, 24.832]], "sites_fractional": [["Mo", 0.1647, 0.659, 0.0684], ["S", 0.8282, 0.3233, 0.0047], ["S", 0.8313, 0.3248, 0.1303], ["Mo", 0.3309, 0.9912, 0.0689], ["S", 0.9978, 0.6582, 0.0051], ["S", 0.9951, 0.6581, 0.1303], ["Mo", 0.1638, 0.1573, 0.0662], ["S", 0.8301, 0.8237, 0.0039], ["S", 0.8309, 0.8275, 0.1287], ["Mo", 0.3308, 0.4918, 0.0674], ["S", 0.9959, 0.1577, 0.0036], ["S", 0.993, 0.1544, 0.1267], ["Mo", 0.4982, 0.8255, 0.069], ["S", 0.1637, 0.4933, 0.0051], ["S", 0.1637, 0.4917, 0.13], ["Mo", 0.496, 0.3232, 0.0668], ["S", 0.1653, 0.9903, 0.0049], ["S", 0.1622, 0.9921, 0.1301], ["Mo", 0.6642, 0.6577, 0.0672], ["S", 0.331, 0.3252, 0.0039], ["S", 0.33, 0.3243, 0.129], ["Mo", 0.8269, 0.9893, 0.0658], ["S", 0.4988, 0.6606, 0.0059], ["S", 0.4978, 0.6571, 0.1306], ["Mo", 0.6633, 0.1573, 0.0682], ["S", 0.3326, 0.8256, 0.0074], ["S", 0.331, 0.8247, 0.1317], ["Mo", 0.8292, 0.49, 0.0674], ["S", 0.4968, 0.156, 0.0054], ["S", 0.4976, 0.1596, 0.131], ["Mo", 0.9968, 0.8255, 0.0672], ["S", 0.6632, 0.4901, 0.0044], ["S", 0.6612, 0.488, 0.1291], ["Mo", 0.9962, 0.3252, 0.0667], ["S", 0.6603, 0.9909, 0.0047], ["S", 0.665, 0.9921, 0.1307], ["O", 0.8666, 0.8536, 0.7422], ["Al", 0.437, 0.4898, 0.7567], ["Dy", 0.5378, 0.666, 0.655], ["O", 0.9687, 0.0817, 0.5693], ["Dy", 0.5199, 0.0224, 0.6701], ["Dy", 0.4445, 0.9476, 0.8416], ["O", 0.3433, 0.5677, 0.7834], ["Dy", 0.2542, 0.1719, 0.8328], ["O", 0.6031, 0.8746, 0.6839], ["O", 0.164, 0.491, 0.5172], ["Dy", 0.2366, 0.619, 0.3053], ["O", 0.0194, 0.4607, 0.4273], ["O", 0.6043, 0.6371, 0.7435], ["O", 0.5777, 0.286, 0.5747], ["O", 0.3727, 0.5664, 0.2605], ["Al", 0.2699, 0.3818, 0.2693], ["O", 0.8538, 0.2034, 0.361], ["Al", 0.8552, 0.7118, 0.6193], ["O", 0.0763, 0.3992, 0.7305], ["Dy", 0.656, 0.0097, 0.3073], ["Dy", 0.5821, 0.2527, 0.7791], ["O", 0.0445, 0.4655, 0.6282], ["Dy", 0.8585, 0.5148, 0.3801], ["Dy", 0.2141, 0.6586, 0.5932], ["O", 0.7357, 0.7734, 0.6149], ["Al", 0.9949, 0.7469, 0.507], ["O", 0.7784, 0.5555, 0.6597], ["O", 0.7101, 0.2176, 0.269], ["O", 0.5987, 0.9804, 0.3922], ["O", 0.0232, 0.0589, 0.4069], ["Dy", 0.3914, 0.9603, 0.3851], ["O", 0.4344, 0.1362, 0.8469], ["O", 0.4499, 0.9995, 0.3001], ["O", 0.5783, 0.8431, 0.8475], ["O", 0.8459, 0.3671, 0.5333], ["O", 0.035, 0.9217, 0.5078], ["O", 0.4628, 0.9719, 0.5775], ["O", 0.3889, 0.1602, 0.3787], ["Dy", 0.4436, 0.2906, 0.6458], ["Dy", 0.805, 0.3604, 0.6233], ["O", 0.8641, 0.6512, 0.5564], ["O", 0.1068, 0.5368, 0.8312], ["O", 0.4158, 0.7594, 0.4859], ["O", 0.4723, 0.5477, 0.3746], ["Dy", 0.3286, 0.4289, 0.5266], ["O", 0.3794, 0.4376, 0.6891], ["O", 0.2711, 0.8416, 0.7873], ["O", 0.154, 0.3091, 0.8419], ["O", 0.3562, 0.5876, 0.8949], ["O", 0.8819, 0.0504, 0.2805], ["O", 0.6454, 0.4381, 0.3358], ["O", 0.5029, 0.0636, 0.4797], ["Al", 0.4642, 0.1199, 0.5425], ["Dy", 0.1948, 0.6271, 0.7416], ["Dy", 0.4859, 0.3797, 0.4108], ["O", 0.6504, 0.8034, 0.324], ["O", 0.1526, 0.0595, 0.7614], ["Dy", 0.9489, 0.3153, 0.7962], ["Dy", 0.8826, 0.993, 0.4888], ["O", 0.7609, 0.6535, 0.2368], ["Dy", 0.1655, 0.8968, 0.7081], ["O", 0.0147, 0.1159, 0.6784], ["O", 0.5321, 0.4847, 0.4916], ["Dy", 0.87, 0.8854, 0.3557], ["O", 0.0226, 0.6913, 0.7543], ["Dy", 0.6818, 0.8877, 0.7679], ["Dy", 0.0774, 0.2817, 0.4007], ["Dy", 0.197, 0.674, 0.4543], ["Dy", 0.8023, 0.6149, 0.7429], ["O", 0.1579, 0.3841, 0.3221], ["Dy", 0.7183, 0.4692, 0.5089], ["Dy", 0.0973, 0.7387, 0.8419], ["O", 0.2008, 0.7819, 0.2621], ["O", 0.76, 0.8215, 0.4297], ["Dy", 0.1391, 0.0425, 0.5874], ["Dy", 0.9311, 0.2914, 0.281], ["O", 0.2617, 0.3012, 0.4481], ["Al", 0.2409, 0.4919, 0.8426], ["O", 0.273, 0.7911, 0.8966], ["Dy", 0.1452, 0.3417, 0.6554], ["O", 0.3096, 0.1167, 0.5273], ["O", 0.1182, 0.2985, 0.2281], ["O", 0.5777, 0.0423, 0.7679], ["O", 0.6908, 0.9883, 0.5091], ["O", 0.1014, 0.9398, 0.8693], ["Dy", 0.9706, 0.6788, 0.2592], ["Al", 0.9898, 0.3873, 0.4968], ["O", 0.9391, 0.2174, 0.4728], ["O", 0.4408, 0.3499, 0.7874], ["Al", 0.5138, 0.9235, 0.5162], ["Dy", 0.5436, 0.7502, 0.4116], ["Dy", 0.5188, 0.2308, 0.295], ["Dy", 0.7243, 0.168, 0.4428], ["O", 0.7966, 0.412, 0.7888], ["O", 0.3985, 0.335, 0.2723], ["O", 0.3265, 0.7249, 0.3776], ["O", 0.1406, 0.7378, 0.5299], ["O", 0.0232, 0.8444, 0.6392], ["O", 0.5897, 0.2538, 0.6913], ["O", 0.7392, 0.1477, 0.639], ["Dy", 0.8166, 0.0047, 0.6304], ["Dy", 0.5701, 0.5795, 0.2957], ["O", 0.3675, 0.5868, 0.5982], ["Dy", 0.2066, 0.0641, 0.4474], ["O", 0.2647, 0.2844, 0.5965], ["O", 0.8829, 0.0915, 0.7793], ["O", 0.1945, 0.8654, 0.4267], ["O", 0.2768, 0.7778, 0.6743], ["O", 0.3161, 0.0689, 0.6537], ["O", 0.9908, 0.5155, 0.2982], ["O", 0.6863, 0.3503, 0.4333], ["O", 0.9172, 0.7226, 0.3341], ["Al", 0.988, 0.0376, 0.7433], ["O", 0.904, 0.6286, 0.4547], ["H", 0.8977, 0.023, 0.2456], ["H", 0.2881, 0.8727, 0.2669], ["H", 0.1179, 0.2602, 0.1935], ["H", 0.7372, 0.6618, 0.2002], ["H", 0.5283, 0.7537, 0.8663], ["H", 0.3588, 0.5415, 0.9272], ["H", 0.2912, 0.7154, 0.9059], ["H", 0.0752, 0.9405, 0.9063]]}, "structure_after_r2scan": {"lattice_angstrom": [[11.0, 0.0, 0.0], [-5.5, 9.526, 0.0], [0.0, 0.0, 24.832]], "sites_fractional": [["Mo", 0.195, 0.6349, 0.0632], ["S", 0.8604, 0.3003, 0.0003], ["S", 0.8617, 0.3008, 0.1265], ["Mo", 0.3617, 0.9669, 0.0632], ["S", 0.0274, 0.6331, 0.0], ["S", 0.0268, 0.6348, 0.1262], ["Mo", 0.1946, 0.1336, 0.062], ["S", 0.8606, 0.7998, 0.9992], ["S", 0.8626, 0.8026, 0.1246], ["Mo", 0.3605, 0.4673, 0.0629], ["S", 0.0273, 0.1344, 0.9992], ["S", 0.0269, 0.1315, 0.1241], ["Mo", 0.5279, 0.8005, 0.0639], ["S", 0.1927, 0.4671, 0.0005], ["S", 0.195, 0.469, 0.1256], ["Mo", 0.5269, 0.2998, 0.0626], ["S", 0.1961, 0.967, 0.9997], ["S", 0.1944, 0.9676, 0.1255], ["Mo", 0.6947, 0.6331, 0.0628], ["S", 0.3611, 0.3013, 0.9993], ["S", 0.3597, 0.2998, 0.1255], ["Mo", 0.8601, 0.9667, 0.0619], ["S", 0.5285, 0.6347, 0.0006], ["S", 0.5278, 0.6327, 0.1262], ["Mo", 0.6942, 0.134, 0.0636], ["S", 0.3631, 0.8007, 0.0009], ["S", 0.3613, 0.8007, 0.1267], ["Mo", 0.8605, 0.4667, 0.0633], ["S", 0.528, 0.1332, 1.0], ["S", 0.5272, 0.1341, 0.1263], ["Mo", 0.0281, 0.801, 0.0622], ["S", 0.6944, 0.4664, 0.9998], ["S", 0.6928, 0.465, 0.1256], ["Mo", 0.0277, 0.3011, 0.063], ["S", 0.6925, 0.9671, 0.0001], ["S", 0.6954, 0.9675, 0.1263], ["O", 0.8448, 0.8399, 0.7479], ["Al", 0.4096, 0.4894, 0.7536], ["Dy", 0.524, 0.6807, 0.6558], ["O", 0.9797, 0.1142, 0.5707], ["Dy", 0.5221, 0.0447, 0.6758], ["Dy", 0.41, 0.9428, 0.8363], ["O", 0.3154, 0.5654, 0.7802], ["Dy", 0.2283, 0.1642, 0.8292], ["O", 0.5978, 0.8907, 0.6859], ["O", 0.1593, 0.4988, 0.5189], ["Dy", 0.2356, 0.6335, 0.3068], ["O", 0.0092, 0.4709, 0.4305], ["O", 0.5779, 0.6377, 0.7425], ["O", 0.5742, 0.2991, 0.5787], ["O", 0.3666, 0.5735, 0.2607], ["Al", 0.2615, 0.3896, 0.2712], ["O", 0.8477, 0.2248, 0.3619], ["Al", 0.8489, 0.7229, 0.621], ["O", 0.0461, 0.3679, 0.7316], ["Dy", 0.6542, 0.0228, 0.3121], ["Dy", 0.568, 0.2696, 0.7848], ["O", 0.0518, 0.488, 0.6383], ["Dy", 0.8545, 0.5305, 0.3823], ["Dy", 0.2157, 0.6713, 0.5939], ["O", 0.7297, 0.7832, 0.6227], ["Al", 0.9882, 0.7613, 0.5085], ["O", 0.7677, 0.5602, 0.6569], ["O", 0.7027, 0.227, 0.2696], ["O", 0.6068, 0.9952, 0.3974], ["O", 0.0172, 0.0753, 0.409], ["Dy", 0.3953, 0.9712, 0.3932], ["O", 0.4086, 0.1364, 0.8472], ["O", 0.4466, 0.0077, 0.3074], ["O", 0.5507, 0.8473, 0.8469], ["O", 0.8467, 0.3869, 0.5384], ["O", 0.0311, 0.9379, 0.5092], ["O", 0.4568, 0.9814, 0.5823], ["O", 0.3923, 0.1711, 0.3837], ["Dy", 0.4402, 0.3057, 0.6496], ["Dy", 0.8015, 0.3784, 0.6281], ["O", 0.8525, 0.6721, 0.5557], ["O", 0.0802, 0.5287, 0.828], ["O", 0.4162, 0.787, 0.4843], ["O", 0.4656, 0.5581, 0.375], ["Dy", 0.3261, 0.4395, 0.53], ["O", 0.3528, 0.444, 0.6861], ["O", 0.2427, 0.8259, 0.7827], ["O", 0.1339, 0.3109, 0.8424], ["O", 0.3349, 0.5919, 0.8932], ["O", 0.8808, 0.0663, 0.2862], ["O", 0.6392, 0.4496, 0.3374], ["O", 0.5283, 0.0836, 0.4876], ["Al", 0.4651, 0.1307, 0.5471], ["Dy", 0.1536, 0.6018, 0.7313], ["Dy", 0.4813, 0.3931, 0.4135], ["O", 0.6465, 0.8138, 0.3257], ["O", 0.1324, 0.0483, 0.7588], ["Dy", 0.94, 0.2928, 0.8015], ["Dy", 0.8786, 0.0084, 0.4925], ["O", 0.7516, 0.6472, 0.2354], ["Dy", 0.1635, 0.8951, 0.7061], ["O", 0.9889, 0.0991, 0.6769], ["O", 0.5276, 0.4959, 0.4927], ["Dy", 0.8654, 0.8992, 0.3593], ["O", 0.0017, 0.6796, 0.7438], ["Dy", 0.6641, 0.8803, 0.7688], ["Dy", 0.0745, 0.2975, 0.4037], ["Dy", 0.1916, 0.6859, 0.4568], ["Dy", 0.7774, 0.6126, 0.7417], ["O", 0.1518, 0.3978, 0.3236], ["Dy", 0.713, 0.482, 0.5128], ["Dy", 0.0586, 0.7194, 0.8324], ["O", 0.1959, 0.7943, 0.262], ["O", 0.7551, 0.8389, 0.4327], ["Dy", 0.1368, 0.0531, 0.5889], ["Dy", 0.9253, 0.3061, 0.2829], ["O", 0.2576, 0.3135, 0.4488], ["Al", 0.2209, 0.4964, 0.8399], ["O", 0.2318, 0.7885, 0.8952], ["Dy", 0.1157, 0.3219, 0.6538], ["O", 0.3099, 0.1218, 0.5275], ["O", 0.1091, 0.3052, 0.2289], ["O", 0.5602, 0.057, 0.7696], ["O", 0.6905, 0.9675, 0.5367], ["O", 0.0943, 0.9339, 0.8662], ["Dy", 0.9653, 0.6899, 0.2621], ["Al", 0.9843, 0.3996, 0.5003], ["O", 0.9247, 0.2272, 0.4747], ["O", 0.4103, 0.3453, 0.783], ["Al", 0.5216, 0.9345, 0.5246], ["Dy", 0.5376, 0.7589, 0.4138], ["Dy", 0.5116, 0.2398, 0.3003], ["Dy", 0.7271, 0.1983, 0.4403], ["O", 0.7666, 0.4528, 0.8], ["O", 0.3874, 0.3387, 0.2748], ["O", 0.3231, 0.7365, 0.3793], ["O", 0.1288, 0.7431, 0.5314], ["O", 0.0212, 0.8514, 0.6381], ["O", 0.5934, 0.28, 0.6968], ["O", 0.7373, 0.1669, 0.644], ["Dy", 0.7936, 0.0112, 0.6219], ["Dy", 0.5651, 0.5896, 0.2972], ["O", 0.3782, 0.6127, 0.5903], ["Dy", 0.2024, 0.0782, 0.4493], ["O", 0.2631, 0.292, 0.5974], ["O", 0.8691, 0.0765, 0.7818], ["O", 0.1921, 0.8789, 0.4294], ["O", 0.2719, 0.7773, 0.6736], ["O", 0.3176, 0.0828, 0.6563], ["O", 0.988, 0.5301, 0.3007], ["O", 0.6829, 0.37, 0.4349], ["O", 0.9093, 0.7352, 0.3352], ["Al", 0.9659, 0.0207, 0.7408], ["O", 0.8985, 0.6451, 0.4555], ["H", 0.9002, 0.0372, 0.2522], ["H", 0.2819, 0.8832, 0.2706], ["H", 0.0993, 0.245, 0.1992], ["H", 0.7238, 0.6513, 0.1991], ["H", 0.4976, 0.7569, 0.8648], ["H", 0.3646, 0.5446, 0.9177], ["H", 0.2539, 0.7165, 0.9052], ["H", 0.1331, 0.933, 0.901]]}, "definitions": "The barrier for holes is the channel's valence edge less the insulator's, and that for electrons is the insulator's conduction edge less the channel's. By our own rule, the glass's valence edge passes over one filled level for every 20 anions, which in oxides usually puts it 0.2 to 0.7 eV under the highest, and with nitrogen can put it further. Its conduction edge passes over up to as many empty levels that are spread over fewer than ten atoms.", "run_times": ["r²SCAN and HSE06 on the channel in our DFT code, 2 runs (3 to 12 atoms): 8 to 30 s each on 16 vCPUs (AMD EPYC, Intel Xeon).", "melt, quench and vibrations of the glass with PET-MAD, 6 runs (100 atoms): 2,158 to 2,478 s each on 4 vCPUs (AMD EPYC).", "r²SCAN relaxation of the glass in our DFT code, 6 runs (100 atoms): 211 to 619 s each on 16 vCPUs (AMD EPYC).", "levels of the glass in our DFT code, once with HSE06 and twice with dielectric-dependent PBE0, 6 runs (100 atoms): 226 to 355 s each on 16 vCPUs (AMD EPYC, Intel Xeon).", "melt and quench of the film with PET-MAD, 16 runs (122 atoms): 1,691 to 2,180 s each on 4 vCPUs (AMD EPYC).", "relaxation of the sheet on the film with PET-MAD and D3, 16 runs (158 atoms): 403 to 738 s each on 4 vCPUs (AMD EPYC).", "r²SCAN+rVV10 relaxation of the stack in our DFT code, 15 runs (158 atoms): 76 to 154 s each on 16 vCPUs (AMD EPYC, Intel Xeon).", "r²SCAN+rVV10 relaxation of the stack in our DFT code, with no result as it stopped with an error, 2 runs: 87 to 173 s each on 16 vCPUs (AMD EPYC)."]}